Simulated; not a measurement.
{"formula": "FrRb2PtO4", "space_group": "Immm", "property": "band gap", "method": {"name": "HSE06, without phonons or spin–orbit coupling", "program": "dft", "known_error": "In our one test on a magnet of a 4d or 5d metal HSE06's gap was about 2 eV wider than the measured one, and in 44 magnetic insulators of 3d metals it missed by 0.7 eV on average."}, "notes": ["Whether the gap is direct is judged in the zone of the magnetic cell, which is twice as large as the crystal's primitive cell and folds its bands.", "Spin–orbit coupling, which is left out, may change this gap.", "The remaining notes are on the crystal's structure and ground state.", "Nearly all the compounds of Fr from which the hull is built are copies of like elements' compounds, so a missing competing phase is likelier than usual.", "The magnetic orders were compared without spin–orbit coupling, which is strong on Pt, and can change which is lowest.", "r²SCAN can choose the wrong magnetic order, or give one to a crystal that really has none."], "structure": {"cell": {"a": 4.289, "b": 6.647, "c": 12.372}, "sites": [["Fr", "2a", 0, 0, 0], ["Rb", "4j", 0.5, 0, 0.2741], ["Pt", "2c", 0.5, 0.5, 0], ["O", "8l", 0, 0.1998, 0.3915]], "relaxed_in": "r²SCAN", "starting_structure": "a guess, made by putting other elements into another crystal's structure, with its cell estimated from like compounds, by learned potentials and a fit to DFT's volumes"}, "values": {"band_gap_eV": 2.17, "gap_type": "indirect", "least_direct_gap_eV": 2.22, "band_gap_with_spin_orbit_eV": null}, "ground_state": {"method": "r²SCAN", "program": "dft", "energy_above_hull_meV_per_atom": 0, "band_gap_eV": 1.01, "band_gap_with_spin_orbit_eV": 0.88, "magnetic_order": "antiferromagnetic"}, "notes_on_the_results": {"notes": ["HSE06 with spin–orbit coupling isn't set up here for magnets. The change that the coupling makes in r²SCAN would leave a gap of 2.04 eV, but what it does to this partly filled shell there needn't hold in HSE06."]}, "run_times": {"this_property": ["HSE06 single point with band energies (16 atoms, 30 k-points, bands at 5 k-points, spin-polarised): 42 s on 32 vCPUs (Intel Xeon)."]}}